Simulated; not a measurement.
{"material": "amorphous Ga₈₅Si₁₅ oxide", "family": "amorphous oxide semiconductors", "design": {"base": "Ga", "second": "Si", "second_percent": 15, "third": null, "third_percent": 0, "fourth": null, "fourth_percent": 0}, "nominal_atomic_percent": {"Ga": 33.01, "O": 61.17, "Si": 5.83}, "method": "One cell of this glass, which learned potentials quenched from the melt and DFT then relaxed. One cell's values scatter about the glass's. Springs kept the hot anions from pairing. So fast a quench leaves more disorder than a real glass has, and the composition may really crystallise or unmix. VASP then calculated the cells in r²SCAN+rVV10 at one k-point, without spin. A cell counts as relaxed if no force is over 0.15 eV/Å. A learned potential proposes how the ions follow a strain or a field, and directions in which it slides are pinned. That can leave one cell's modulus a fifth too high. The moduli are Voigt's averages, an upper bound. Neighbours are counted within 1.32 times the cation's usual distance to its three nearest anions, and their means are over the cations. The mean bond length averages each kind of bond's median. The formation energy is from the elements' crystals and molecules, whose runs had their own cutoff and k-meshes, with no correction. The electrons' responses are plain r²SCAN's. The spectrum is of independent electrons on a finer mesh, with the empty bands raised by HSE06's shift. Tauc's line is fitted where α is 30,000 to 200,000 per cm, and no gap is given where it ends well below the cells' lowest transitions. The index is at 633 nm, from ε∞ in a finite field, with that spectrum's dispersion.", "check_against_measurements": {"summary": "Against measurements on dense films and bulk glasses of oxides and oxynitrides, this method's mean error, and its root-mean-square error in a change, were: density 1% low and 5% (45 cases); Young's modulus 18% low and 21% (29 cases); index 1% high and 3% (34 cases); dielectric constant κ 3% low and 37% (76 cases); Tauc gap 13% low and 23% (31 cases, and 1 with no value). Over amorphous materials of all sorts, they were 1% high and 2% for 50 bond lengths, and 1% high and 13% for 53 coordination numbers. No formation energy or thermal conductivity was compared.", "properties": {"density": {"bar": "met", "least_change_taken_as_resolved": "12%"}, "Young's modulus": {"bar": "missed, with an error in a change of 21% (23% among films), against a bar of 11% and 64% for predicting no change", "least_change_taken_as_resolved": "26%"}, "refractive index": {"bar": "missed, with an error in a change of 4.1% among films, against a bar of 3.5% and 19% for predicting no change", "least_change_taken_as_resolved": "7%"}, "dielectric constant κ": {"bar": "missed, with an error in a change of 37% (45% among films), against a bar of 15% and 90% for predicting no change", "least_change_taken_as_resolved": "57%"}, "mean bond length": {"bar": "missed, with an error in a change of 2.7% among films, against a bar of 2% and 22% for predicting no change", "least_change_taken_as_resolved": "4%"}, "mean coordination number": {"bar": "missed, with an error in a change of 13% (15% among films), against a bar of 10% and 69% for predicting no change", "least_change_taken_as_resolved": "17%"}}}, "atoms_in_the_cell": {"Ga": 34, "O": 63, "Si": 6}, "density_g_per_cm3": 4.92, "youngs_modulus_gpa": 117.029, "mean_coordination": 4.6, "mean_bond_length_angstrom": 1.872, "formation_energy_ev_per_atom": -2.162, "static_dielectric_constant": 11.167, "refractive_index": 1.845, "bulk_modulus_gpa": 100.038, "shear_modulus_gpa": 44.838, "electronic_dielectric_constant": 3.321, "hse06_gap_between_levels_at_gamma_ev": 4.022, "failures": [], "structure_from_the_learned_potential": {"cubic_cell_side_angstrom": 10.644, "positions_angstrom": {"Ga": [[2.736, 4.723, 10.052], [0.69, 8.286, 5.404], [10.031, 4.331, 2.211], [2.071, 2.15, 2.803], [5.952, 8.158, 3.251], [3.504, 4.524, 4.068], [1.782, 6.837, 8.209], [4.866, 5.528, 1.349], [7.756, 5.084, 0.153], [1.531, 10.035, 8.268], [2.94, 9.084, 0.085], [1.959, 1.359, 10.493], [8.214, 2.638, 8.465], [9.146, 7.576, 9.843], [4.813, 2.657, 1.353], [6.445, 4.266, 6.337], [6.399, 7.535, 5.952], [4.016, 0.803, 7.746], [2.403, 0.38, 5.215], [5.943, 8.032, 0.096], [9.942, 1.448, 2.486], [9.475, 0.166, 9.939], [6.877, 0.219, 6.533], [0.133, 3.69, 6.583], [3.527, 8.368, 5.897], [9.71, 7.251, 2.635], [8.335, 9.37, 1.548], [7.226, 5.263, 3.408], [6.158, 0.197, 9.912], [9.163, 9.212, 7.141], [0.062, 4.196, 9.697], [1.487, 9.534, 2.671], [5.55, 3.358, 9.191], [7.456, 2.237, 3.785]], "O": [[3.27, 5.644, 8.41], [2.224, 9.22, 4.571], [8.658, 2.896, 2.53], [4.544, 4.168, 10.589], [3.072, 9.962, 6.859], [7.155, 9.495, 0.13], [9.692, 8.091, 0.911], [5.895, 1.792, 2.684], [9.216, 9.213, 9.015], [10.285, 5.356, 6.138], [2.204, 3.279, 4.187], [9.884, 3.386, 8.281], [7.538, 6.847, 10.336], [2.02, 7.268, 6.398], [7.316, 9.007, 6.662], [0.475, 2.85, 1.966], [7.593, 5.98, 6.465], [4.706, 9.438, 10.382], [7.929, 8.259, 2.9], [2.337, 8.077, 1.758], [3.403, 1.687, 6.18], [0.386, 9.317, 7.006], [9.334, 0.235, 1.19], [5.014, 6.765, 9.796], [4.116, 2.827, 8.124], [4.34, 4.212, 5.775], [6.945, 3.853, 4.581], [8.992, 0.853, 4.065], [1.617, 3.22, 10.051], [0.464, 0.656, 9.354], [3.687, 0.679, 3.791], [9.011, 5.605, 3.156], [5.491, 1.823, 10.415], [6.285, 0.869, 4.896], [4.542, 4.142, 2.598], [8.81, 0.42, 6.618], [7.319, 3.758, 9.656], [6.709, 4.956, 1.64], [2.936, 6.219, 3.598], [2.955, 5.74, 0.987], [5.733, 4.947, 7.978], [0.978, 0.64, 3.149], [1.877, 3.762, 6.976], [9.545, 4.681, 0.399], [0.117, 8.454, 3.565], [9.502, 7.734, 5.908], [1.844, 10.327, 0.88], [0.61, 5.979, 2.223], [0.695, 0.904, 5.76], [1.075, 5.716, 9.498], [3.093, 1.995, 1.294], [2.011, 8.429, 9.201], [7.994, 1.048, 9.351], [5.105, 8.655, 4.981], [6.916, 2.666, 7.174], [5.764, 9.903, 2.708], [9.504, 6.609, 8.31], [4.883, 7.29, 7.1], [5.302, 7.316, 1.71], [6.286, 6.58, 4.272], [2.892, 0.474, 9.136], [5.739, 0.247, 8.009], [9.567, 2.769, 5.618]], "Si": [[5.279, 0.512, 3.573], [3.354, 3.242, 6.702], [2.153, 6.494, 2.2], [9.194, 6.334, 6.737], [9.788, 1.186, 5.491], [4.796, 6.221, 8.319]]}}, "structure_relaxed_by_dft": {"cubic_cell_side_angstrom": 10.618, "positions_angstrom": {"Ga": [[2.727, 4.715, 10.028], [0.684, 8.254, 5.381], [10.024, 4.32, 2.205], [2.094, 2.157, 2.812], [5.935, 8.148, 3.256], [3.484, 4.542, 4.083], [1.757, 6.817, 8.183], [4.849, 5.516, 1.35], [7.741, 5.055, 0.15], [1.515, 10.019, 8.239], [2.927, 9.084, 0.076], [1.94, 1.373, 10.475], [8.204, 2.599, 8.423], [9.148, 7.529, 9.821], [4.814, 2.663, 1.351], [6.413, 4.242, 6.32], [6.392, 7.525, 5.943], [3.996, 0.798, 7.744], [2.388, 0.391, 5.199], [5.941, 8.005, 0.094], [9.943, 1.443, 2.489], [9.453, 0.147, 9.921], [6.859, 0.271, 6.539], [0.142, 3.671, 6.507], [3.518, 8.348, 5.878], [9.674, 7.227, 2.647], [8.323, 9.347, 1.564], [7.189, 5.236, 3.404], [6.141, 0.185, 9.895], [9.128, 9.19, 7.118], [0.058, 4.184, 9.64], [1.488, 9.517, 2.667], [5.543, 3.338, 9.177], [7.452, 2.222, 3.784]], "O": [[3.253, 5.621, 8.379], [2.234, 9.2, 4.55], [8.661, 2.885, 2.532], [4.539, 4.164, 10.568], [3.054, 9.939, 6.848], [7.159, 9.466, 0.135], [9.668, 8.055, 0.922], [5.903, 1.8, 2.663], [9.22, 9.166, 8.992], [10.278, 5.349, 6.072], [2.168, 3.299, 4.207], [9.861, 3.372, 8.213], [7.518, 6.82, 10.298], [2.007, 7.237, 6.369], [7.286, 9.006, 6.662], [0.506, 2.839, 1.939], [7.574, 5.952, 6.45], [4.705, 9.421, 10.363], [7.905, 8.237, 2.924], [2.339, 8.064, 1.743], [3.399, 1.689, 6.164], [0.376, 9.302, 6.961], [9.334, 0.232, 1.195], [4.983, 6.755, 9.767], [4.096, 2.813, 8.121], [4.337, 4.212, 5.78], [6.915, 3.828, 4.573], [8.974, 0.809, 4.053], [1.614, 3.211, 10.006], [0.455, 0.673, 9.314], [3.68, 0.718, 3.772], [8.975, 5.582, 3.154], [5.486, 1.819, 10.394], [6.279, 0.873, 4.874], [4.522, 4.137, 2.617], [8.791, 0.446, 6.619], [7.323, 3.732, 9.612], [6.684, 4.917, 1.631], [2.928, 6.243, 3.61], [2.938, 5.714, 1.002], [5.72, 4.929, 7.963], [0.995, 0.649, 3.189], [1.869, 3.766, 6.978], [9.532, 4.667, 0.392], [0.114, 8.446, 3.555], [9.456, 7.713, 5.872], [1.813, 10.317, 0.892], [0.608, 5.967, 2.237], [0.696, 0.946, 5.781], [1.064, 5.717, 9.498], [3.096, 1.995, 1.288], [1.995, 8.41, 9.173], [7.966, 1.02, 9.324], [5.1, 8.666, 4.966], [6.884, 2.615, 7.139], [5.746, 9.89, 2.681], [9.503, 6.567, 8.271], [4.858, 7.267, 7.067], [5.292, 7.298, 1.713], [6.242, 6.549, 4.273], [2.891, 0.453, 9.149], [5.714, 0.227, 8.001], [9.519, 2.774, 5.54]], "Si": [[5.274, 0.529, 3.552], [3.343, 3.238, 6.698], [2.148, 6.491, 2.203], [9.176, 6.305, 6.695], [9.759, 1.184, 5.472], [4.776, 6.202, 8.292]]}}, "run_times": ["melt and quench on the learned potential PET-MAD-S 1.6 (with VASP's single points, to correct its pressure), 6 runs (103 atoms): 2,880 to 6,030 s each on 16 vCPUs (AMD EPYC).", "r²SCAN+rVV10 relaxation in VASP, 6 runs (103 atoms): 545 to 1,643 s each on 16 vCPUs (AMD EPYC, Intel Xeon).", "r²SCAN response to a field in VASP, 4 runs (103 atoms): 1,104 to 2,531 s each on 16 vCPUs (AMD EPYC, Intel Xeon).", "r²SCAN+rVV10 force constants in VASP, 4 runs (103 atoms): 1,294 to 1,974 s each on 16 vCPUs (AMD EPYC, Intel Xeon).", "r²SCAN+rVV10 elastic constants in VASP, 5 runs (103 atoms): 1,675 to 3,110 s each on 16 vCPUs (AMD EPYC, Intel Xeon).", "HSE06 levels in VASP, 4 runs (103 atoms): 239 to 501 s each on 16 vCPUs (AMD EPYC, Intel Xeon).", "r²SCAN optical spectrum in VASP, 4 runs (103 atoms): 1,172 to 3,332 s each on 16 vCPUs (AMD EPYC, Intel Xeon).", "r²SCAN+rVV10 elastic constants in VASP, with no result: 2,292 s on 16 vCPUs (Intel Xeon)."]}